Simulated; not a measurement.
{"formula": "Sr2GdOsO6", "space_group": "C2/m", "property": "altermagnetism and spin splitting", "method": {"name": "r²SCAN", "program": "dft", "known_error": "Its classing of a given order agreed with a second analysis for all 137 antiferromagnets in our tests, so it is as sure as the calculated order and structure."}, "notes": ["These values belong to the calculated collinear order, which may well not be the real one, and another order would have others.", "The values leave out spin–orbit coupling.", "The remaining notes are on the crystal's structure and ground state.", "The magnetic orders were compared without spin–orbit coupling, which is strong on Os, and can change which is lowest.", "r²SCAN can choose the wrong magnetic order, or give one to a crystal that really has none."], "caution": "The crystal's structure or ground state is in some doubt; see the notes after the results.", "values": {"is_altermagnet": false, "largest_spin_moment_within_a_sphere_μB": 6.82}, "structure": {"cell": {"a": 10.016, "b": 5.822, "c": 5.892, "beta": 124.8}, "sites": [["Sr", "4i", 0.2461, 0, 0.7332], ["Gd", "2a", 0, 0, 0], ["Os", "2d", 0, 0.5, 0.5], ["O", "4i", 0.2699, 0, 0.1837], ["O", "8j", 0.0484, 0.264, 0.3183]], "relaxed_in": "r²SCAN", "starting_structure": "a calculated one, made by putting other elements into a structure from the Materials Project or the Crystallography Open Database and relaxing it with the learned potential PET-OMat"}, "ground_state": {"method": "r²SCAN", "program": "dft", "energy_above_hull_meV_per_atom": 6, "magnetic_order": "antiferromagnetic"}, "notes_on_the_results": {"notes": ["In the calculated order, Os spins are opposed in half of the Os–Os pairs at 5.79 Å and in all at 5.82 Å. In the calculated order, Gd spins are opposed in half of the Gd–Gd pairs at 5.79 Å and in all at 5.82 Å. The real crystal's pattern can be another.", "It isn't an altermagnet, since a translation takes one spin's atoms to the other's, which makes the two spins' bands the same at every k-point. None of the orders that were searched is one.", "The remaining notes are on the crystal's structure and ground state.", "The crystal lies 6 meV per atom above another structure of this formula, one built by analogy with a form of Sr₂YOsO₆, in space group P2_1/c.", "Without a U, the gap in r²SCAN of a compound with moments on an open d shell can be several times too narrow."]}}